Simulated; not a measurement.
{"material": "amorphous Hf₀.₆Dy₀.₄O₁.₈ on 4H-SiC", "family": "amorphous insulators on GaN and silicon carbide", "design": {"channel": "4H-SiC", "host": "Hf", "guest": "Dy", "share": 0.4, "nitrogen": 0}, "what": "one cell of amorphous Hf₀.₆Dy₀.₄O₁.₈", "formula": "Dy14Hf21O63", "method": "Quenched from the melt with the learned potential PET-MAD, which also gave the vibrations, and relaxed with its cell in r²SCAN (our DFT code). The gap with vibrations is from one snapshot, so its difference from the gap at rest is noisy. A gap is at Γ. It passes over one filled level for every 20 anions, and up to as many empty ones that are spread over fewer than ten atoms. The optical permittivity is from r²SCAN in VASP.", "check_against_measurements": {"summary": "Barriers for holes were compared with 18 photoemission values from three groups, mostly of simple oxides on GaN. A change of insulator within one group's values was 0.63 eV off, against 1.03 eV for predicting no change, but among the metal oxides alone it was hardly better than predicting no change. Barriers for electrons failed the same check (1.6 eV off, no better than no change), and oxynitrides, the interface's own dipole and the other properties are unchecked.", "properties": {"barrier for holes": {"bar": "missed, with an error in a change of 0.63 eV, where 0.5 was allowed and predicting no change gives 1.03", "least_change_taken_as_resolved": "0.65 eV"}}, "failed": {"barrier for electrons": "an error in a change of 1.63 eV, against a bar of 0.50 and 1.60 for predicting no change"}}, "known_limit": "Against 12 measured cases on GaN and SiC, ten of this method's conduction edges were within about 0.8 eV, as often high as low. MgO's was about 3 eV too low, and that of an oxide of Al and Ti 1.5 eV too high. So a change in the barrier for electrons between insulators was no better than predicting none. Where our DFT code holds a lanthanide's 4f shell in the core, it uses pslibrary's PAW files with an added f projector. That projector was set by agreement with VASP, so a repeat in VASP isn't wholly independent.", "caveats": ["The learned potential treated Dy as Y. DFT has Dy with its 4f shell in the core, so the edges leave out any 4f levels.", "By our own rule, a cell is partly crystallised if its cations' strongest Bragg peak is over half a perfect crystal's. Glassy ones have 0.15 to 0.4 of it, and some lie between.", "The hybrid's gaps of these glasses can miss those of real films by about 2 eV either way. Silica's is 9.9 eV against a measured 8.9 (Afanas'ev and Stesmans, 2000), and MgO's barriers on GaN are 2.3 eV for holes and 0.1 for electrons, against a measured 1.2 and 2.8 (Supardan and colleagues, 2019)."], "quench_ps": 13.8, "partly_crystallised": false, "density_g_cm3": 8.291, "optical_permittivity_zz": 3.823, "gap_ev": {"r2scan": 4.616, "hse06": 5.632, "dielectric_dependent_pbe0": 6.482, "dielectric_dependent_pbe0_with_vibrations": 6.259}, "cations": {"Dy": {"anions_around": 6.5, "median_bond_angstrom": 2.292}, "Hf": {"anions_around": 5.762, "median_bond_angstrom": 2.068}}, "largest_force_left_ev_angstrom": 0.059, "structure_from_learned_potential": {"lattice_angstrom": [[11.224, 0.0, 0.0], [0.0, 11.224, 0.0], [0.0, 0.0, 11.224]], "sites_fractional": [["O", 0.4824, 0.0454, 0.7791], ["O", 0.7854, 0.6682, 0.8986], ["O", 0.5532, 0.5693, 0.6588], ["O", 0.5715, 0.5236, 0.3392], ["Dy", 0.2523, 0.6748, 0.2398], ["Hf", 0.0717, 0.0067, 0.9073], ["O", 0.177, 0.8875, 0.6563], ["Dy", 0.9841, 0.4321, 0.3165], ["Hf", 0.7121, 0.6461, 0.3398], ["O", 0.5903, 0.78, 0.7694], ["O", 0.3157, 0.9641, 0.3512], ["Dy", 0.2374, 0.5157, 0.5296], ["O", 0.4293, 0.7328, 0.1575], ["O", 0.5969, 0.7982, 0.3523], ["O", 0.7632, 0.8757, 0.104], ["Dy", 0.9817, 0.8373, 0.2221], ["O", 0.69, 0.022, 0.6685], ["O", 0.6617, 0.3375, 0.5492], ["Dy", 0.0725, 0.189, 0.6483], ["Hf", 0.963, 0.6917, 0.4944], ["O", 0.2379, 0.975, 0.8769], ["O", 0.1246, 0.1107, 0.0541], ["Hf", 0.4834, 0.9519, 0.4113], ["O", 0.1736, 0.3605, 0.6403], ["Hf", 0.8749, 0.8062, 0.9558], ["Hf", 0.8036, 0.0609, 0.0708], ["Hf", 0.8333, 0.3984, 0.5675], ["O", 0.0547, 0.2893, 0.1991], ["Dy", 0.2998, 0.2197, 0.463], ["O", 0.9035, 0.0417, 0.5165], ["O", 0.1105, 0.5324, 0.1963], ["O", 0.8914, 0.2768, 0.6872], ["O", 0.1118, 0.2479, 0.8461], ["Dy", 0.8036, 0.5513, 0.0632], ["Hf", 0.8152, 0.3379, 0.8497], ["Hf", 0.0452, 0.2691, 0.0176], ["Hf", 0.5884, 0.8335, 0.1635], ["O", 0.3086, 0.2045, 0.2493], ["Hf", 0.9523, 0.1317, 0.373], ["O", 0.8556, 0.7556, 0.36], ["O", 0.4891, 0.332, 0.073], ["Hf", 0.0926, 0.5609, 0.0157], ["Hf", 0.2317, 0.3668, 0.2089], ["Dy", 0.7328, 0.6571, 0.7072], ["Hf", 0.214, 0.0331, 0.2042], ["O", 0.9419, 0.425, 0.9858], ["O", 0.832, 0.116, 0.2302], ["O", 0.8705, 0.785, 0.626], ["O", 0.891, 0.2965, 0.4268], ["O", 0.1884, 0.3928, 0.0188], ["O", 0.2224, 0.674, 0.0032], ["O", 0.8848, 0.1913, 0.9622], ["O", 0.3882, 0.335, 0.8152], ["O", 0.639, 0.0822, 0.0031], ["O", 0.0506, 0.0066, 0.2865], ["Hf", 0.3239, 0.9734, 0.7114], ["Dy", 0.5739, 0.1723, 0.6478], ["O", 0.4061, 0.8904, 0.5637], ["O", 0.1893, 0.3936, 0.379], ["Hf", 0.5325, 0.3704, 0.9083], ["O", 0.9871, 0.0459, 0.7557], ["O", 0.0832, 0.7483, 0.3663], ["O", 0.8252, 0.5244, 0.2573], ["O", 0.4895, 0.1162, 0.4758], ["O", 0.5308, 0.8656, 0.9918], ["O", 0.2733, 0.1244, 0.6369], ["O", 0.553, 0.9959, 0.2429], ["O", 0.1047, 0.5353, 0.8377], ["O", 0.7396, 0.574, 0.5101], ["O", 0.3072, 0.5637, 0.7218], ["O", 0.6631, 0.6623, 0.1577], ["O", 0.4938, 0.5494, 0.9289], ["O", 0.1844, 0.8584, 0.1584], ["O", 0.3115, 0.6638, 0.4243], ["O", 0.3498, 0.7901, 0.8092], ["O", 0.6506, 0.2742, 0.8036], ["Dy", 0.165, 0.718, 0.771], ["Hf", 0.2204, 0.3949, 0.8056], ["O", 0.7017, 0.4194, 0.971], ["O", 0.9565, 0.956, 0.0431], ["O", 0.8079, 0.4788, 0.7341], ["O", 0.0285, 0.8277, 0.8676], ["Dy", 0.4898, 0.138, 0.1264], ["O", 0.109, 0.1705, 0.4544], ["Hf", 0.5543, 0.471, 0.5079], ["Dy", 0.2282, 0.8277, 0.4842], ["Hf", 0.6082, 0.9427, 0.8503], ["Dy", 0.5058, 0.5382, 0.1424], ["O", 0.9661, 0.5143, 0.4963], ["O", 0.3519, 0.0201, 0.0912], ["O", 0.3416, 0.5012, 0.2119], ["O", 0.7909, 0.929, 0.8515], ["Dy", 0.3312, 0.8434, 0.0072], ["O", 0.4029, 0.3865, 0.5141], ["O", 0.1174, 0.6741, 0.5867], ["Hf", 0.855, 0.9633, 0.6665], ["Hf", 0.454, 0.648, 0.7853], ["O", 0.9593, 0.6859, 0.0719]]}, "structure_after_r2scan": {"lattice_angstrom": [[11.492, 0.158, 0.006], [0.158, 11.03, 0.061], [0.006, 0.061, 11.112]], "sites_fractional": [["O", 0.4785, 0.0461, 0.7766], ["O", 0.7862, 0.6688, 0.8963], ["O", 0.5534, 0.5707, 0.6567], ["O", 0.5772, 0.5204, 0.3348], ["Dy", 0.2542, 0.6747, 0.2394], ["Hf", 0.0671, 0.0038, 0.9075], ["O", 0.1786, 0.8904, 0.6556], ["Dy", 0.9924, 0.4387, 0.3226], ["Hf", 0.7179, 0.6438, 0.3391], ["O", 0.5892, 0.7823, 0.7729], ["O", 0.3166, 0.9618, 0.3498], ["Dy", 0.2478, 0.5185, 0.5351], ["O", 0.4312, 0.732, 0.1576], ["O", 0.6, 0.7955, 0.3538], ["O", 0.7584, 0.8758, 0.0996], ["Dy", 0.9824, 0.836, 0.2227], ["O", 0.6867, 0.0293, 0.6668], ["O", 0.6623, 0.333, 0.5467], ["Dy", 0.074, 0.1892, 0.6485], ["Hf", 0.9699, 0.698, 0.5], ["O", 0.23, 0.9705, 0.8762], ["O", 0.1176, 0.1052, 0.0565], ["Hf", 0.4803, 0.9475, 0.4127], ["O", 0.1821, 0.3577, 0.6405], ["Hf", 0.8735, 0.8059, 0.9534], ["Hf", 0.8005, 0.0617, 0.0692], ["Hf", 0.8281, 0.3981, 0.5649], ["O", 0.0567, 0.2902, 0.2027], ["Dy", 0.2967, 0.2233, 0.465], ["O", 0.9049, 0.0433, 0.5145], ["O", 0.115, 0.5352, 0.1945], ["O", 0.8935, 0.2762, 0.6859], ["O", 0.1145, 0.2434, 0.8479], ["Dy", 0.8038, 0.5481, 0.0613], ["Hf", 0.811, 0.333, 0.8473], ["Hf", 0.0431, 0.2695, 0.0191], ["Hf", 0.588, 0.8321, 0.1612], ["O", 0.3055, 0.2038, 0.2497], ["Hf", 0.9555, 0.1337, 0.371], ["O", 0.8593, 0.7521, 0.361], ["O", 0.4949, 0.332, 0.0776], ["Hf", 0.0904, 0.5634, 0.0129], ["Hf", 0.2314, 0.3697, 0.2073], ["Dy", 0.7297, 0.6608, 0.7043], ["Hf", 0.2117, 0.0342, 0.2049], ["O", 0.9439, 0.4277, 0.9824], ["O", 0.8363, 0.1116, 0.2296], ["O", 0.8678, 0.7893, 0.6274], ["O", 0.8931, 0.3016, 0.4235], ["O", 0.1862, 0.389, 0.0189], ["O", 0.2171, 0.6764, 0.997], ["O", 0.8871, 0.1902, 0.9626], ["O", 0.3923, 0.33, 0.8237], ["O", 0.6373, 0.0883, 0.0018], ["O", 0.0554, 0.0011, 0.2932], ["Hf", 0.3239, 0.9715, 0.713], ["Dy", 0.5635, 0.1778, 0.6446], ["O", 0.4017, 0.8853, 0.565], ["O", 0.1934, 0.4004, 0.3816], ["Hf", 0.5371, 0.3677, 0.911], ["O", 0.9839, 0.0463, 0.755], ["O", 0.0859, 0.7442, 0.3658], ["O", 0.8315, 0.5226, 0.2562], ["O", 0.4831, 0.1137, 0.4753], ["O", 0.5268, 0.8748, 0.9932], ["O", 0.2705, 0.1244, 0.6363], ["O", 0.5468, 0.9943, 0.2425], ["O", 0.1097, 0.5331, 0.8348], ["O", 0.73, 0.5689, 0.5095], ["O", 0.3124, 0.5628, 0.7265], ["O", 0.6637, 0.6596, 0.1561], ["O", 0.4987, 0.5492, 0.9289], ["O", 0.1861, 0.8576, 0.1573], ["O", 0.3154, 0.667, 0.4244], ["O", 0.3521, 0.7918, 0.8099], ["O", 0.6518, 0.2731, 0.7999], ["Dy", 0.1709, 0.7201, 0.7756], ["Hf", 0.2242, 0.3881, 0.8091], ["O", 0.7037, 0.4127, 0.9748], ["O", 0.9519, 0.953, 0.0444], ["O", 0.7996, 0.478, 0.7335], ["O", 0.0243, 0.8244, 0.8649], ["Dy", 0.4822, 0.1353, 0.1234], ["O", 0.1085, 0.1743, 0.4527], ["Hf", 0.5564, 0.4708, 0.5051], ["Dy", 0.2258, 0.8335, 0.4806], ["Hf", 0.6077, 0.9484, 0.8506], ["Dy", 0.5086, 0.5358, 0.1456], ["O", 0.9568, 0.5209, 0.5029], ["O", 0.3442, 0.023, 0.0877], ["O", 0.3431, 0.4988, 0.2072], ["O", 0.7882, 0.9355, 0.8517], ["Dy", 0.332, 0.8438, 0.0081], ["O", 0.4097, 0.3841, 0.5173], ["O", 0.1218, 0.6741, 0.5889], ["Hf", 0.8511, 0.9707, 0.6674], ["Hf", 0.4566, 0.6481, 0.784], ["O", 0.9567, 0.6845, 0.0728]]}, "run_times": ["r²SCAN and HSE06 on the channel's crystal in our DFT code (8 atoms): 8 s on 16 vCPUs (Intel Xeon).", "melt, quench and vibrations of the glass with PET-MAD, 6 runs (98 atoms): 1,122 to 1,716 s each on 4 vCPUs (AMD EPYC, Intel Xeon).", "r²SCAN relaxation of the glass in our DFT code, 6 runs (98 atoms): 154 to 980 s each on 16 vCPUs (Intel Xeon).", "levels of the glass in our DFT code, once with HSE06 and twice with dielectric-dependent PBE0, 6 runs (98 atoms): 552 to 816 s each on 16 vCPUs (AMD EPYC, Intel Xeon).", "melt and quench of the insulator on the channel with PET-MAD, 10 runs (278 atoms): 768 to 1,799 s each on 16 vCPUs (AMD EPYC, Intel Xeon).", "r²SCAN relaxation of the stack in our DFT code, 10 runs (374 atoms): 291 to 615 s each on 16 vCPUs (AMD EPYC, Intel Xeon)."]}